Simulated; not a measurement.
{"formula": "TaMnCo", "space_group": "Imma", "property": "orbital make-up of the electronic states", "method": {"name": "r²SCAN, with Löwdin's projections of the states", "program": "our DFT code", "known_error": "In our tests on 61 crystals, our DFT code and VASP agreed within 0.05 eV on a centre and 1 point on a share nine times in ten, but another choice of orbitals often changes a share by 10 to 60% of itself, and typically moves a centre by 0.1 eV, or by 0.3 for an early metal's d and 0.7 for a metal's p."}, "notes": ["Our DFT code projects the states on free atoms' orbitals, made orthogonal by Löwdin's method, and our own script averages over energy, so counts and shares are approximate.", "A shell's centre is the mean energy of the middle 80% of its filled states, over all its element's atoms, and its marks are the means around their 10% and 90% points. Its count includes its share of the bonds, so a formally empty shell has one too.", "Energies are from the Fermi level, and states are counted down to −12 eV, or −17 for Ta 5d. A shell may have gaps between its marks, so its centre is a mean and needn't be a level. Weight in a distant band can pull a mark far out, and the centre too.", "Densities of states are of both spins, and are converged to about 5%, except beside narrow peaks and in dips. Those at the Fermi level are averaged over about 0.1 eV, so beside a steep edge they take in its tail.", "The rest of the states lies in shells that aren't named, such as most elements' outer s, or in no orbital, as between the atoms. Most metals' empty p shells aren't projected on, so their neighbours' counts and shares take in part of that weight.", "These states are calculated without spin–orbit coupling, which would split Ta 5d.", "The remaining notes are on the crystal's structure and ground state.", "r²SCAN puts the magnetic metals Cr, Fe and Co too low in energy beside many of their compounds, so one that has been made can seem unstable, most of all where that element is among its competing phases.", "r²SCAN can give a metal moments that are too large, or that the real one lacks, and can choose the wrong order."], "structure": {"cell": {"a": 4.947, "b": 4.843, "c": 6.721}, "sites": [["Ta", "4e", 0, 0.25, 0.6296], ["Mn", "4c", 0.25, 0.25, 0.25], ["Co", "4a", 0, 0, 0]], "relaxed_in": "r²SCAN", "starting_structure": "a calculated one from the Alexandria database"}, "values": {"filled_shells": {"Ta 5d": {"electrons_per_atom": 4.1, "centre_eV": -2.7, "lower_mark_eV": -5.0, "upper_mark_eV": -0.6}, "Mn 3d": {"electrons_per_atom": 5.8, "centre_eV": -2.59, "lower_mark_eV": -4.6, "upper_mark_eV": -1.0}, "Co 3d": {"electrons_per_atom": 7.8, "centre_eV": -2.69, "lower_mark_eV": -4.5, "upper_mark_eV": -1.0}}, "states_at_the_fermi_level_per_eV_per_atom": 0.68, "mean_states_per_eV_per_atom_in_ranges_from_the_fermi_level": {"−1.5 to 0 eV": 0.83, "−0.3 to 0 eV": 0.61, "0 to 0.3 eV": 1.07, "0 to 1.5 eV": 1.05}, "shares_at_the_fermi_level_percent": {"Ta 5d": 41, "Co 3d": 30, "Mn 3d": 21, "the rest": 7}, "states_at_the_fermi_level_per_eV_per_atom_of_its_element": {"Ta 5d": 0.84, "Mn 3d": 0.44, "Co 3d": 0.61}}, "ground_state": {"method": "r²SCAN", "program": "our DFT code", "energy_above_hull_meV_per_atom": 96, "magnetic_order": "ferromagnetic"}, "notes_on_the_results": {"notes": ["Within 1.5 eV of the Fermi level the density of states, per eV and atom and averaged over about 0.1 eV, is highest (1.57) at +0.35 eV. It stays above half of that from +0.08 to +1.18 eV. Within 1.5 eV of the Fermi level it is lowest (0.60) at −0.15 eV."]}, "run_times": {"this_property": ["Our DFT code, r²SCAN single point with density of states (6 atoms, 10×10×10 k-mesh, 19×19×19 k-mesh for the density of states, spin-polarised): 64 s on 16 vCPUs (AMD EPYC)."]}}